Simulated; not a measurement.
{"formula": "Mg6GaSn", "space_group": "P4/mmm", "property": "orbital make-up of the electronic states", "method": {"name": "r²SCAN, with Löwdin's projections of the states", "program": "our DFT code", "known_error": "In our tests on 61 crystals, our DFT code and VASP agreed within 0.05 eV on a centre and 1 point on a share nine times in ten, but another choice of orbitals often changes a share by 10 to 60% of itself, and typically moves a centre by 0.1 eV, or by 0.3 for an early metal's d and 0.7 for a metal's p."}, "notes": ["Our DFT code projects the states on free atoms' orbitals, made orthogonal by Löwdin's method, and our own script averages over energy, so counts and shares are approximate.", "A shell's centre is the mean energy of the middle 80% of its filled states, over all its element's atoms, and its marks are the means around their 10% and 90% points. Its count includes its share of the bonds, so a formally empty shell has one too.", "Energies are from the Fermi level, and states are counted down to −17 eV. A shell may have gaps between its marks, so its centre is a mean and needn't be a level. Weight in a distant band can pull a mark far out, and the centre too.", "Densities of states are of both spins, and are converged to about 5%, except beside narrow peaks and in dips. Those at the Fermi level are averaged over about 0.1 eV, so beside a steep edge they take in its tail.", "These states are calculated without spin–orbit coupling, which would split Sn 5p."], "caution": "Some of these results are doubtful; see the notes after them.", "structure": {"cell": {"a": 4.39, "c": 8.792}, "sites": [["Mg", "1a", 0, 0, 0], ["Mg", "1b", 0, 0, 0.5], ["Mg", "4i", 0, 0.5, 0.2399], ["Ga", "1c", 0.5, 0.5, 0], ["Sn", "1d", 0.5, 0.5, 0.5]], "relaxed_in": "r²SCAN", "starting_structure": "a calculated one from the Alexandria database"}, "values": {"filled_shells": {"Ga 4s": {"electrons_per_atom": 1.7, "centre_eV": -6.09, "lower_mark_eV": -8.0, "upper_mark_eV": -2.3}, "Ga 4p": {"electrons_per_atom": 3.6, "centre_eV": -2.39, "lower_mark_eV": -5.1, "upper_mark_eV": -0.5}, "Sn 5s": {"electrons_per_atom": 1.8, "centre_eV": -7.47, "lower_mark_eV": -9.0, "upper_mark_eV": -3.1}, "Sn 5p": {"electrons_per_atom": 4.2, "centre_eV": -2.71, "lower_mark_eV": -5.1, "upper_mark_eV": -0.7}}, "states_at_the_fermi_level_per_eV_per_atom": 0.35, "mean_states_per_eV_per_atom_in_ranges_from_the_fermi_level": {"−1.5 to 0 eV": 0.37, "−0.3 to 0 eV": 0.37, "0 to 0.3 eV": 0.36, "0 to 1.5 eV": 0.32}, "shares_at_the_fermi_level_percent": {"Ga 4p": 24, "Sn 5p": 16, "Ga 4s": 2, "Sn 5s": 1, "the rest": 57}, "states_at_the_fermi_level_per_eV_per_atom_of_its_element": {"Ga 4s": 0.045, "Ga 4p": 0.68, "Sn 5s": 0.033, "Sn 5p": 0.45}}, "ground_state": {"method": "r²SCAN", "program": "our DFT code", "energy_above_hull_meV_per_atom": 48, "magnetic_order": "none"}, "notes_on_the_results": {"notes": ["Within 1.5 eV of the Fermi level the density of states, per eV and atom and averaged over about 0.1 eV, is highest (0.44) at the upper end of that range. Within 1.5 eV of the Fermi level it is lowest (0.22) at +1.10 eV.", "The rest of the states lies in shells that aren't named, such as most elements' outer s, or in no orbital, as between the atoms. At the Fermi level it is so large that the named shells are a poor description. Most metals' empty p shells aren't projected on, so their neighbours' counts and shares take in part of that weight."]}, "run_times": {"this_property": ["Our DFT code, r²SCAN single point with density of states (8 atoms, 256 k-points, 1,800-point k-mesh for the density of states): 11 s on 16 vCPUs (AMD EPYC)."]}}